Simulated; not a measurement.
{"formula": "Y2Mo3O12", "space_group": "P-42_1m", "property": "point defect", "of": {"defect": "interstitial H"}, "method": {"name": "HSE06 supercell at one k-point, with the atoms held where r²SCAN left them after a search in PBEsol, and corrected for its size", "program": "VASP 6.6.1, with our DFT code for the band gap and the permittivities, and pydefect 0.10.1 for the correction"}, "notes": ["Charges from +1 to −1 were calculated, in a supercell of 68 atoms whose images lie 10.4 Å apart. There, at one mean-value k-point, away from Γ, VASP relaxed eleven defect structures with PBEsol, and then, with r²SCAN, the best at each charge that the defect held. A relaxation stops, often at its first step in the second functional, once it is predicted to gain under 4 meV more in the first or 8 meV in the second, and that gain is counted. One that runs out of steps may have up to 50 meV left. The size correction (after Kumagai and Oba) uses a static permittivity of 8.0 to 8.3 by axis.", "Only its likeliest places were calculated, so a lower one may have been missed. Only the nearest neighbours are listed, so longer bonds may be left out.", "In such a compound of Mo, HSE06's gap may be too wide as well as too narrow, and the levels' depths err with it.", "The remaining notes are on the crystal's structure and ground state.", "A real form can lie above another if it is made at high pressure or temperature. DFT can also misrank two forms, as r²SCAN puts rutile above anatase, and hcp Co above bcc.", "In a wide-gap oxide of Ti, V, Nb, Ta, Mo or W, the gap in r²SCAN is typically 0 to 15% below the measured edge of absorption, by our tests."], "caution": "The crystal's structure or ground state is in some doubt; see the notes after the results.", "structure": {"cell": {"a": 7.366, "c": 10.569}, "sites": [["Y", "4e", 0.1865, 0.6865, 0.2615], ["Mo", "2a", 0, 0, 0], ["Mo", "4e", 0.2069, 0.7069, 0.6444], ["O", "4e", 0.1946, 0.6946, 0.4789], ["O", "4e", 0.3734, 0.8734, 0.6904], ["O", "8f", 0.0045, 0.225, 0.704], ["O", "8f", 0.0407, 0.8095, 0.0967]], "relaxed_in": "r²SCAN", "starting_structure": "a calculated one from the Materials Project"}, "values": {"host_band_gap_eV": 5.02, "stable_charges": [1, 0], "further_charges_may_be_stable": true, "transition_levels": [{"charges": "+1/0", "above_valence_band_eV": 4.17, "below_conduction_band_eV": 0.86}]}, "ground_state": {"method": "r²SCAN", "program": "our DFT code", "energy_above_hull_meV_per_atom": 8, "magnetic_order": "none"}, "notes_on_the_results": {"notes": ["VASP then ran HSE06 on two of the defect's structures and on the perfect cell, with the atoms held. Those are the states that were stable in r²SCAN or might become so, and the hybrid hasn't tested any other charge. The valence-band top is the perfect cell's highest level, moved by r²SCAN's step from its k-point to the true top, and the gap of 5.0 eV is HSE06's by our DFT code.", "As the Fermi level rises through the gap, the defect's charge goes from +1 to 0. (+1/0) lies 4.17 eV above the valence-band top and 0.86 eV below the conduction-band bottom. No negative state was found to be stable in the gap (but no starting structure put a second electron into the first one's distortion).", "Counting from the valence-band top, the study from r²SCAN's energies, in the same gap, has (+1/0) at 3.32 eV. That study's energy at a charge of 0 isn't plain r²SCAN's, whose self-interaction tends to spread a carrier. The trapped electron's energy is taken from its orbital, as calculated in the same structure without that carrier.", "At a charge of +1, it has 1 O at 1.06 Å. At a charge of 0, with one unpaired electron and 83% of the atoms' spin on one Mo, it has 1 O at 0.97 Å.", "With self-interaction taken out, the study in r²SCAN traps an electron 1.71 eV from the conduction-band bottom, at a charge of 0. Methods can differ by half an eV or more on such a carrier, even on one structure.", "The remaining notes are on the crystal's structure and ground state.", "The crystal lies 8 meV per atom above another structure of this formula, one built by analogy with a form of Sm₂Mo₃O₁₂, in space group C2/c."], "on_the_method": {"known_error": "This sort of defect wasn't checked systematically, but donors' levels deeper than 0.1 eV were 0.3 eV from measured ones on average, and anion vacancies' 0.5 eV."}}, "run_times": {"this_property": ["Our DFT code, r²SCAN single point (34 atoms, 3×3×3 k-mesh): 24 s on 4 vCPUs (Intel Xeon).", "Our DFT code, HSE06 single point with band energies (34 atoms, 8 k-points, bands at 1 k-point): 2.3 min on 16 vCPUs (Intel Xeon).", "Our DFT code, r²SCAN single point with band energies (34 atoms, 32 k-points, bands at 4 k-points): 42 s on 4 vCPUs (Intel Xeon).", "Our DFT code, r²SCAN DFPT Γ-point phonons, permittivity and Born charges with their ground state (34 atoms, 3×3×3 k-mesh, further k-points of its own for the field's response): 1.7 min on 16 vCPUs (AMD EPYC).", "pydefect, finite-size charge corrections, 20 runs: 2 s each on 4 vCPUs, summing to 40 s.", "Its runs, timed or not, include those on the perfect crystal, and the semilocal search for the defect's structures."]}}